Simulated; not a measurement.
{"material": "amorphous Si₅₁C₂₅H₁₉O₅ at 1.943 g/cm³", "family": "covalent amorphous films", "design": {"base": "Si", "second": "O", "second_percent": 5, "third": "H", "third_percent": 19, "fourth": "C", "fourth_percent": 25, "packing": 82}, "nominal_atomic_percent": {"C": 25.0, "H": 19.0, "O": 5.0, "Si": 51.0}, "method": "One cell of this glass, which learned potentials quenched from the melt and DFT then relaxed. One cell's values scatter about the glass's. Springs hindered gas molecules from forming while it was hot, and O from bonding to C or H. The density is an input. So fast a quench leaves far more dangling bonds than a real film has, and the composition may really crystallise or unmix. VASP then calculated the cells in r²SCAN+rVV10 at one k-point, without spin. A cell counts as relaxed if no force is over 0.15 eV/Å. A learned potential proposes how the ions follow a strain or a field, and directions in which it slides are pinned. That can leave one cell's modulus a fifth too high. The moduli are Voigt's averages, an upper bound. Neighbours are counted within 0.4 Å of the sum of their covalent radii but not across four-membered rings, and their means are over the atoms other than hydrogen. The mean bond length averages each kind of bond's median, and leaves out bonds to hydrogen. The formation energy is from the elements' crystals and molecules, whose runs had their own cutoff and k-meshes, with no correction. The electrons' responses are plain r²SCAN's. The spectrum is of independent electrons on a finer mesh, with the empty bands raised by HSE06's shift. The index is at 633 nm, from ε∞ in a finite field, with that spectrum's dispersion. A defect's absorption can pull a cell's index below √ε∞.", "check_against_measurements": {"summary": "Against measurements on deposited films, at their measured densities, this method's mean error, and its root-mean-square error in a change, were: Young's modulus 15% high and 31% (9 cases, and 4 with no value); index 31% high and 76% (10 cases, and 7 with no value); dielectric constant κ 4% low and 23% (13 cases, and 1 with no value). Over amorphous materials of all sorts, they were 1% high and 2% for 50 bond lengths, and 1% high and 13% for 53 coordination numbers. The index did no better than predicting no change. No formation energy or thermal conductivity was compared.", "properties": {"Young's modulus": {"bar": "missed, with an error in a change of 31%, against a bar of 22% and 143% for predicting no change", "least_change_taken_as_resolved": "37%"}, "dielectric constant κ": {"bar": "missed, with an error in a change of 23%, against a bar of 15% and 40% for predicting no change", "least_change_taken_as_resolved": "27%"}, "mean bond length": {"bar": "missed, with an error in a change of 2.7% among films, against a bar of 2% and 22% for predicting no change", "least_change_taken_as_resolved": "4%"}, "mean coordination number": {"bar": "missed, with an error in a change of 13% (15% among films), against a bar of 10% and 69% for predicting no change", "least_change_taken_as_resolved": "17%"}}, "failed": {"refractive index": "an error in a change of 76%, against a bar of 3.5% and 18% for predicting no change"}}, "atoms_in_the_cell": {"C": 29, "H": 22, "O": 6, "Si": 59}, "density_g_per_cm3": 1.943, "youngs_modulus_gpa": 82.386, "mean_coordination": 3.83, "mean_bond_length_angstrom": 2.011, "formation_energy_ev_per_atom": -0.051, "pressure_gpa": -3.197, "static_dielectric_constant": 8.015, "refractive_index": 2.599, "bulk_modulus_gpa": 43.741, "shear_modulus_gpa": 34.73, "electronic_dielectric_constant": 5.949, "hse06_gap_between_levels_at_gamma_ev": 0.971, "failures": [], "structure_from_the_learned_potential": {"cubic_cell_side_angstrom": 12.198, "positions_angstrom": {"C": [[10.346, 8.127, 2.565], [0.37, 6.176, 9.875], [8.465, 4.522, 5.297], [3.249, 6.103, 1.231], [0.119, 10.591, 2.764], [9.832, 10.189, 7.302], [10.962, 8.19, 11.613], [7.134, 8.661, 7.946], [4.425, 8.144, 3.363], [0.004, 7.951, 6.932], [1.376, 7.916, 2.86], [5.976, 7.569, 0.931], [10.5, 10.684, 0.393], [6.301, 6.921, 5.502], [8.729, 9.832, 10.209], [5.67, 9.696, 10.78], [7.833, 7.203, 10.57], [3.054, 10.402, 3.682], [5.699, 10.511, 1.62], [11.579, 6.019, 4.217], [7.438, 5.726, 7.61], [7.984, 2.56, 7.593], [9.356, 7.657, 5.622], [3.243, 9.04, 0.651], [0.022, 3.437, 8.391], [9.82, 7.356, 8.685], [7.527, 11.622, 7.737], [7.43, 9.014, 3.517], [5.767, 10.105, 5.534]], "H": [[4.559, 11.933, 9.514], [1.23, 12.125, 4.83], [9.763, 12.183, 9.312], [3.953, 0.083, 5.579], [4.318, 7.334, 10.924], [3.874, 5.554, 5.207], [8.061, 5.769, 0.704], [1.737, 6.228, 5.796], [0.652, 10.27, 1.84], [5.114, 0.097, 11.746], [6.653, 1.22, 9.624], [5.694, 4.398, 9.852], [0.106, 10.563, 6.097], [11.492, 0.789, 1.657], [8.416, 6.569, 3.397], [8.105, 4.266, 4.295], [2.362, 11.472, 11.81], [6.241, 1.021, 2.396], [5.953, 3.312, 11.983], [9.773, 11.764, 2.806], [5.541, 1.321, 7.496], [1.891, 0.464, 2.596]], "O": [[8.358, 9.294, 0.781], [8.735, 4.59, 9.842], [5.83, 4.128, 5.77], [7.541, 11.647, 12.054], [5.401, 5.483, 3.211], [4.712, 7.167, 8.051]], "Si": [[6.205, 7.119, 7.371], [8.121, 6.261, 5.843], [9.017, 8.497, 7.327], [9.513, 1.651, 6.664], [4.672, 10.471, 9.257], [10.671, 6.217, 2.577], [0.661, 0.884, 9.764], [7.335, 10.7, 4.488], [0.017, 4.235, 10.187], [10.98, 11.626, 1.942], [7.146, 8.837, 9.887], [5.943, 11.118, 12.048], [11.704, 9.829, 7.242], [2.69, 8.561, 4.109], [0.187, 6.919, 11.635], [6.999, 6.364, 12.039], [5.551, 4.588, 11.324], [9.256, 3.431, 8.754], [8.795, 11.514, 6.298], [1.598, 3.36, 0.037], [6.004, 11.861, 2.962], [1.829, 7.627, 6.32], [8.784, 10.624, 11.849], [11.958, 8.829, 3.394], [10.248, 4.083, 1.729], [4.056, 9.672, 2.218], [2.261, 4.65, 2.086], [0.026, 5.089, 0.93], [0.885, 6.151, 3.147], [4.747, 8.402, 11.858], [11.062, 1.935, 8.636], [11.472, 4.079, 3.814], [8.875, 7.948, 3.802], [4.778, 6.695, 2.21], [2.086, 7.595, 1.055], [1.57, 11.536, 3.514], [8.406, 6.075, 9.157], [11.544, 6.717, 8.294], [10.098, 3.629, 5.567], [4.474, 11.232, 4.663], [3.287, 5.082, 11.781], [6.884, 9.036, 1.746], [11.87, 9.948, 11.381], [6.861, 1.147, 8.156], [2.179, 5.57, 9.666], [7.268, 4.04, 6.647], [6.226, 10.243, 7.399], [1.802, 3.126, 8.719], [11.267, 7.503, 5.349], [2.538, 9.501, 9.427], [5.31, 5.454, 4.891], [3.067, 7.377, 8.329], [5.889, 8.457, 4.547], [0.499, 10.732, 9.18], [10.135, 8.895, 0.946], [9.559, 8.12, 10.353], [11.031, 4.53, 7.509], [9.012, 11.004, 8.787], [2.096, 9.999, 11.703]]}}, "structure_relaxed_by_dft": {"cubic_cell_side_angstrom": 12.198, "positions_angstrom": {"C": [[10.331, 8.121, 2.564], [0.409, 6.208, 9.886], [8.464, 4.513, 5.328], [3.261, 6.084, 1.302], [0.109, 10.599, 2.762], [9.826, 10.198, 7.298], [10.941, 8.149, 11.643], [7.148, 8.682, 7.944], [4.423, 8.165, 3.366], [12.191, 7.91, 6.902], [1.36, 7.927, 2.857], [5.975, 7.596, 0.95], [10.502, 10.668, 0.387], [6.301, 6.951, 5.512], [8.735, 9.849, 10.218], [5.676, 9.742, 10.79], [7.822, 7.227, 10.567], [3.039, 10.422, 3.678], [5.689, 10.541, 1.634], [11.609, 5.992, 4.187], [7.425, 5.742, 7.629], [7.955, 2.567, 7.651], [9.346, 7.646, 5.625], [3.237, 9.031, 0.647], [0.077, 3.341, 8.407], [9.826, 7.363, 8.688], [7.512, 11.636, 7.757], [7.427, 9.035, 3.521], [5.757, 10.127, 5.537]], "H": [[4.611, 12.002, 9.53], [1.194, 12.141, 4.829], [9.705, 0.017, 9.337], [3.912, 0.088, 5.596], [4.379, 7.346, 10.918], [3.87, 5.564, 5.196], [8.094, 5.851, 0.732], [1.81, 6.223, 5.828], [0.631, 10.274, 1.834], [5.144, 0.15, 11.76], [6.683, 1.189, 9.71], [5.76, 4.381, 9.907], [0.116, 10.539, 6.093], [11.375, 0.81, 1.704], [8.373, 6.56, 3.392], [8.091, 4.215, 4.342], [2.34, 11.468, 11.824], [6.259, 1.039, 2.402], [5.964, 3.383, 12.089], [9.716, 11.642, 2.815], [5.497, 1.331, 7.611], [1.864, 0.479, 2.579]], "O": [[8.34, 9.294, 0.779], [8.742, 4.639, 9.887], [5.835, 4.152, 5.779], [7.568, 11.675, 12.082], [5.451, 5.514, 3.236], [4.72, 7.29, 8.028]], "Si": [[6.219, 7.152, 7.376], [8.101, 6.259, 5.853], [9.01, 8.507, 7.339], [9.509, 1.631, 6.805], [4.689, 10.539, 9.269], [10.805, 6.289, 2.442], [0.654, 0.682, 9.467], [7.341, 10.709, 4.497], [0.768, 4.244, 9.865], [10.941, 11.61, 1.952], [7.15, 8.865, 9.891], [5.962, 11.161, 12.064], [11.691, 9.784, 7.22], [2.687, 8.576, 4.106], [0.152, 6.839, 11.661], [7.011, 6.402, 12.057], [5.562, 4.626, 11.366], [9.237, 3.43, 8.842], [8.793, 11.533, 6.315], [1.61, 3.391, 12.004], [6.008, 11.889, 2.971], [1.832, 7.646, 6.316], [8.793, 10.643, 11.844], [11.958, 8.832, 3.393], [10.184, 4.132, 1.625], [4.045, 9.686, 2.212], [2.335, 4.564, 2.189], [0.09, 5.02, 0.952], [1.011, 6.131, 3.25], [4.764, 8.422, 11.863], [11.047, 1.943, 8.839], [11.013, 4.262, 3.794], [8.847, 7.931, 3.8], [4.791, 6.701, 2.233], [2.085, 7.569, 1.075], [1.553, 11.559, 3.512], [8.406, 6.101, 9.166], [11.559, 6.696, 8.314], [10.076, 3.593, 5.714], [4.456, 11.261, 4.664], [3.291, 5.152, 11.797], [6.863, 9.056, 1.762], [11.857, 9.883, 11.383], [6.84, 1.15, 8.229], [2.355, 5.867, 9.718], [7.246, 4.049, 6.696], [6.229, 10.251, 7.402], [1.256, 2.017, 7.644], [11.241, 7.47, 5.338], [2.564, 9.572, 9.414], [5.315, 5.482, 4.909], [3.098, 7.531, 8.302], [5.882, 8.479, 4.55], [0.437, 10.582, 9.183], [10.095, 8.885, 0.94], [9.554, 8.126, 10.357], [11.061, 4.495, 7.581], [9.0, 11.013, 8.799], [2.105, 9.991, 11.698]]}}, "run_times": ["melt and quenches on learned NEPs in LAMMPS, and an anneal on PET-MAD-S 1.6, 6 runs (115 to 117 atoms): 4,020 to 9,848 s each on 4 vCPUs (AMD EPYC, Intel Xeon).", "r²SCAN+rVV10 relaxation in VASP, 6 runs (115 to 117 atoms): 718 to 2,628 s each on 16 vCPUs (AMD EPYC).", "r²SCAN response to a field in VASP, 3 runs (115 to 116 atoms): 2,750 to 3,285 s each on 16 vCPUs (AMD EPYC).", "r²SCAN response to a field in VASP (again, by damped steps, as the Born charges had missed their sum rule), 2 runs (115 to 116 atoms): 4,584 to 5,386 s each on 16 vCPUs (AMD EPYC, Intel Xeon).", "r²SCAN+rVV10 force constants in VASP, 2 runs (115 to 116 atoms): 695 to 1,453 s each on 16 vCPUs (AMD EPYC).", "r²SCAN+rVV10 elastic constants in VASP, 6 runs (115 to 117 atoms): 1,478 to 4,013 s each on 16 vCPUs (AMD EPYC).", "HSE06 levels in VASP, 4 runs (115 to 116 atoms): 114 to 216 s each on 16 vCPUs (AMD EPYC).", "r²SCAN optical spectrum in VASP, 4 runs (115 to 116 atoms): 458 to 956 s each on 16 vCPUs (AMD EPYC).", "r²SCAN response to a field in VASP (again, by damped steps, as the Born charges had missed their sum rule), with no result: 7,881 s on 16 vCPUs (AMD EPYC).", "r²SCAN response to a field in VASP, with no result: 160 s on 16 vCPUs (AMD EPYC)."]}